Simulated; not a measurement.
{"formula": "Na2La2Ti3O10", "space_group": "I4/mmm", "property": "infrared spectrum", "method": {"name": "r²SCAN, from the harmonic vibrations at Γ and the Born charges", "program": "dft", "known_error": "In our tests of r²SCAN on 200 measured infrared and Raman lines of 41 crystals, half of the frequencies were within 1.6% and nine in ten within 7%, soft ones worst, but no intensity was compared with a measurement."}, "notes": ["By symmetry, the optical modes are 6A1g + B1g + 7Eg, seen in Raman spectra alone; 7A2u + 9Eu, seen in infrared spectra alone; and 2B2u, seen in neither.", "Only a few kinds of bond are examined in naming a mode's motion, so it may also stretch others.", "The lines are at their harmonic, transverse frequencies. Stability away from Γ wasn't calculated. Intensities are areas, averaged over directions and for a mole of the formula as it's written. A relative one has the largest as 100, and is null where symmetry forbids the line. Brackets give the direction of the field that is absorbed. Only the main shares of the kinetic energy are given.", "The remaining notes are on the crystal's structure and ground state.", "The gap in r²SCAN is typically 20 to 30% too narrow, by our tests."], "caution": "Some of these results are doubtful; see the notes after them.", "values": {"infrared_active_lines": 16, "strongest_line_cm-1": 62, "its_intensity_km_per_mol": 4276, "total_intensity_km_per_mol": 22543, "highest_polar_longitudinal_frequency_cm-1": 922, "lines": [{"frequency_cm-1": 51, "symmetry": "Eu (⊥ c)", "relative_intensity": 9, "raman_active": false, "kinetic_energy": "Na 90%"}, {"frequency_cm-1": 59, "symmetry": "Eg", "relative_intensity": null, "raman_active": true, "kinetic_energy": "La 79%"}, {"frequency_cm-1": 62, "symmetry": "Eu (⊥ c)", "relative_intensity": 100, "raman_active": false, "kinetic_energy": "O 67%, La 31%"}, {"frequency_cm-1": 86, "symmetry": "Eg", "relative_intensity": null, "raman_active": true, "kinetic_energy": "Na 95%"}, {"frequency_cm-1": 115, "symmetry": "A1g", "relative_intensity": null, "raman_active": true, "kinetic_energy": "La 60%, O 21%, Ti 19%"}, {"frequency_cm-1": 126, "symmetry": "Eu (⊥ c)", "relative_intensity": 6, "raman_active": false, "kinetic_energy": "O 54%, Ti 39%"}, {"frequency_cm-1": 137, "symmetry": "Eg", "relative_intensity": null, "raman_active": true, "kinetic_energy": "O 43%, Ti 37%, La 20%"}, {"frequency_cm-1": 150, "symmetry": "A2u (∥ c)", "relative_intensity": 10, "raman_active": false, "kinetic_energy": "Na 50%, O 27%, Ti 21%"}, {"frequency_cm-1": 183, "symmetry": "Eu (⊥ c)", "relative_intensity": 37, "raman_active": false, "kinetic_energy": "Ti 68%, O 24%"}, {"frequency_cm-1": 190, "symmetry": "A2u (∥ c)", "relative_intensity": 3, "raman_active": false, "kinetic_energy": "La 52%, Ti 24%, O 20%"}, {"frequency_cm-1": 206, "symmetry": "A1g", "relative_intensity": null, "raman_active": true, "kinetic_energy": "Na 46%, La 23%, Ti 22%"}, {"frequency_cm-1": 210, "symmetry": "Eu (⊥ c)", "relative_intensity": 25, "raman_active": false, "kinetic_energy": "O 99%"}, {"frequency_cm-1": 216, "symmetry": "B2u", "relative_intensity": null, "raman_active": false, "kinetic_energy": "O 100%"}, {"frequency_cm-1": 229, "symmetry": "Eg", "relative_intensity": null, "raman_active": true, "kinetic_energy": "O 97%"}, {"frequency_cm-1": 232, "symmetry": "Eu (⊥ c)", "relative_intensity": 33, "raman_active": false, "kinetic_energy": "O 73%, Ti 23%"}, {"frequency_cm-1": 233, "symmetry": "A2u (∥ c)", "relative_intensity": 8, "raman_active": false, "kinetic_energy": "Ti 37%, Na 31%, O 31%"}, {"frequency_cm-1": 242, "symmetry": "A1g", "relative_intensity": null, "raman_active": true, "kinetic_energy": "Na 53%, Ti 22%"}, {"frequency_cm-1": 281, "symmetry": "Eg", "relative_intensity": null, "raman_active": true, "kinetic_energy": "O 53%, Ti 45%"}, {"frequency_cm-1": 283, "symmetry": "Eu (⊥ c)", "relative_intensity": 93, "raman_active": false, "kinetic_energy": "O 57%, Ti 41%"}, {"frequency_cm-1": 297, "symmetry": "Eg", "relative_intensity": null, "raman_active": true, "kinetic_energy": "O 94%"}, {"frequency_cm-1": 300, "symmetry": "B1g", "relative_intensity": null, "raman_active": true, "kinetic_energy": "O 100%"}, {"frequency_cm-1": 303, "symmetry": "B2u", "relative_intensity": null, "raman_active": false, "kinetic_energy": "O 100%"}, {"frequency_cm-1": 448, "symmetry": "A2u (∥ c)", "relative_intensity": 21, "raman_active": false, "kinetic_energy": "O 61%, Ti 35%"}, {"frequency_cm-1": 482, "symmetry": "A2u (∥ c)", "relative_intensity": 15, "raman_active": false, "kinetic_energy": "O 79%, Ti 17%"}, {"frequency_cm-1": 510, "symmetry": "A1g", "relative_intensity": null, "raman_active": true, "kinetic_energy": "O 86%"}, {"frequency_cm-1": 568, "symmetry": "Eu (⊥ c)", "relative_intensity": 35, "raman_active": false, "kinetic_energy": "O 98%", "motion": "stretches Ti–O"}, {"frequency_cm-1": 570, "symmetry": "Eg", "relative_intensity": null, "raman_active": true, "kinetic_energy": "O 98%", "motion": "stretches Ti–O"}, {"frequency_cm-1": 604, "symmetry": "A2u (∥ c)", "relative_intensity": 44, "raman_active": false, "kinetic_energy": "O 80%, Ti 20%", "motion": "stretches Ti–O"}, {"frequency_cm-1": 605, "symmetry": "Eu (⊥ c)", "relative_intensity": 64, "raman_active": false, "kinetic_energy": "O 99%", "motion": "stretches Ti–O"}, {"frequency_cm-1": 664, "symmetry": "A1g", "relative_intensity": null, "raman_active": true, "kinetic_energy": "O 98%", "motion": "stretches Ti–O"}, {"frequency_cm-1": 862, "symmetry": "A2u (∥ c)", "relative_intensity": 26, "raman_active": false, "kinetic_energy": "O 77%, Ti 23%", "motion": "stretches Ti–O"}, {"frequency_cm-1": 914, "symmetry": "A1g", "relative_intensity": null, "raman_active": true, "kinetic_energy": "O 75%, Ti 25%", "motion": "stretches Ti–O"}]}, "structure": {"cell": {"a": 3.843, "c": 28.59}, "sites": [["Na", "4e", 0, 0, 0.2886], ["La", "4e", 0, 0, 0.4246], ["Ti", "2a", 0, 0, 0], ["Ti", "4e", 0, 0, 0.1485], ["O", "4c", 0, 0.5, 0], ["O", "4e", 0, 0, 0.0674], ["O", "4e", 0, 0, 0.2092], ["O", "8g", 0, 0.5, 0.134]], "relaxed_in": "r²SCAN", "starting_structure": "a measured one from the Crystallography Open Database"}, "ground_state": {"method": "r²SCAN", "program": "dft", "energy_above_hull_meV_per_atom": 6, "magnetic_order": "none"}, "notes_on_the_results": {"notes": ["The second strongest line, at 283 cm⁻¹, is 93% as strong as the strongest, so a small error could make them change places.", "The Born charges, as means over directions and each element's atoms, are 1.27 for Na, 3.99 for La, 5.38 for Ti and −2.67 for O. A line's dipole needn't follow from the mean Born charges, since their principal values run from 1.09 to 1.63 for Na, from 4.43 to 6.75 for Ti and from −5.42 to −1.19 for O."]}, "run_times": {"this_property": ["r²SCAN DFPT Γ-point phonons, permittivity and Born charges with their ground state (17 atoms, 81 k-points, further k-points of its own for the field's response): 34 s on 16 vCPUs (AMD EPYC)."]}}